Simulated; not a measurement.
{"series": "Ions by the loss of F from SnF₃₋ₙClₙ, in the gas", "what_changes": "the number of F ligands that Cl replaces, n", "about": "These values are gathered from the members' own records, and the series may have further members that aren't given here. A pair of members is compared in the methods that have both. The methods disagree on it if two put it in opposite orders, each by more than any stated margin, and it's otherwise too close to tell if one is within that margin. Signs are counted likewise. A percentage is null where the mean size is within the margin. Agreement between methods doesn't show that they're right.", "quantities": [{"quantity": "the threshold at 0 K of dissociative attachment, with the electron on what is lost, in eV", "methods_and_checks": ["A threshold is the least energy that an electron has to bring for the parts at rest, with no barrier or resonance calculated, and a negative one means that the step gives out energy. Single points in PySCF, in a triple-zeta basis with diffuse functions (quadruple zeta for CCSD(T)), on ωB97X-D3(BJ) structures, with a shared spin–orbit shift and, unless the value is vertical, zero-point energy. A member may never have been made. Each ion has the lowest form that any start reached. Other isomers weren't searched for, and may lie lower. Thresholds of attachment aren't checked against measurements."], "members": [{"member": "e⁻ + SnF3 → SnF2 + F⁻", "ωB97M-V": -0.77, "PBE0-D3(BJ)": -0.66, "r²SCAN-D4": -0.5, "B2GP-PLYP-D3(BJ)": -0.88, "CCSD(T)": -0.78}, {"member": "e⁻ + SnF2Cl → SnFCl + F⁻", "ωB97M-V": -0.59, "PBE0-D3(BJ)": -0.5, "r²SCAN-D4": -0.35, "B2GP-PLYP-D3(BJ)": -0.71, "CCSD(T)": -0.61}, {"member": "e⁻ + SnFCl2 → SnCl2 + F⁻", "ωB97M-V": -0.46, "PBE0-D3(BJ)": -0.38, "r²SCAN-D4": -0.23, "B2GP-PLYP-D3(BJ)": -0.58, "CCSD(T)": -0.48}], "agreement": {"margin": 0.05, "all methods": {"on_each_member's_sign": {"agree": 3, "disagree": 0}, "on_each_pair's_order": {"agree": 3, "disagree": 0}}, "PBE0-D3(BJ) against ωB97M-V": {"on_each_member's_sign": {"agree": 3, "disagree": 0}, "on_each_pair's_order": {"agree": 3, "disagree": 0}, "mean_difference": 0.0933, "mean_absolute_difference_as_percent_of_the_mean_size": 15.4, "mean_absolute_difference_in_changes_between_members_as_percent_of_their_mean_size": 9.7}, "r²SCAN-D4 against ωB97M-V": {"on_each_member's_sign": {"agree": 3, "disagree": 0}, "on_each_pair's_order": {"agree": 3, "disagree": 0}, "mean_difference": 0.247, "mean_absolute_difference_as_percent_of_the_mean_size": 40.7, "mean_absolute_difference_in_changes_between_members_as_percent_of_their_mean_size": 12.9}, "B2GP-PLYP-D3(BJ) against ωB97M-V": {"on_each_member's_sign": {"agree": 3, "disagree": 0}, "on_each_pair's_order": {"agree": 3, "disagree": 0}, "mean_difference": -0.117, "mean_absolute_difference_as_percent_of_the_mean_size": 19.2, "mean_absolute_difference_in_changes_between_members_as_percent_of_their_mean_size": 3.2}, "CCSD(T) against ωB97M-V": {"on_each_member's_sign": {"agree": 3, "disagree": 0}, "on_each_pair's_order": {"agree": 3, "disagree": 0}, "mean_difference": -0.0167, "mean_absolute_difference_as_percent_of_the_mean_size": 2.7, "mean_absolute_difference_in_changes_between_members_as_percent_of_their_mean_size": 3.2}}}, {"quantity": "the threshold at 0 K of dissociative ionisation, in eV", "methods_and_checks": ["A threshold is the least energy that an electron has to bring for the parts at rest, with no barrier or resonance calculated, and a negative one means that the step gives out energy. Single points in PySCF, in a triple-zeta basis with diffuse functions (quadruple zeta for CCSD(T)), on ωB97X-D3(BJ) structures, with a shared spin–orbit shift and, unless the value is vertical, zero-point energy. A member may never have been made. Each ion has the lowest form that any start reached. Other isomers weren't searched for, and may lie lower. The check that follows covers only the members that are marked as within it. On 16 measured thresholds of dissociative ionisation (of halomethanes, three hydrides and three carbonyls), ωB97M-V is off by a mean of 0.25 eV (2.1%), which passes the limit of 3% that was set beforehand, as do its trends."], "members": [{"member": "e⁻ + SnF3 → SnF2⁺ + F + 2 e⁻", "ωB97M-V": 13.62, "PBE0-D3(BJ)": 13.51, "r²SCAN-D4": 13.67, "B2GP-PLYP-D3(BJ)": 13.61, "CCSD(T)": 13.72}, {"member": "e⁻ + SnF2Cl → SnFCl⁺ + F + 2 e⁻", "ωB97M-V": 13.16, "PBE0-D3(BJ)": 13.04, "r²SCAN-D4": 13.23, "B2GP-PLYP-D3(BJ)": 13.11, "CCSD(T)": 13.23}, {"member": "e⁻ + SnFCl2 → SnCl2⁺ + F + 2 e⁻", "ωB97M-V": 12.82, "PBE0-D3(BJ)": 12.68, "r²SCAN-D4": 12.87, "B2GP-PLYP-D3(BJ)": 12.74, "CCSD(T)": 12.87}], "agreement": {"margin": 0.05, "all methods": {"on_each_member's_sign": {"agree": 3, "disagree": 0}, "on_each_pair's_order": {"agree": 3, "disagree": 0}}, "PBE0-D3(BJ) against ωB97M-V": {"on_each_member's_sign": {"agree": 3, "disagree": 0}, "on_each_pair's_order": {"agree": 3, "disagree": 0}, "mean_difference": -0.123, "mean_absolute_difference_as_percent_of_the_mean_size": 0.9, "mean_absolute_difference_in_changes_between_members_as_percent_of_their_mean_size": 3.8}, "r²SCAN-D4 against ωB97M-V": {"on_each_member's_sign": {"agree": 3, "disagree": 0}, "on_each_pair's_order": {"agree": 3, "disagree": 0}, "mean_difference": 0.0567, "mean_absolute_difference_as_percent_of_the_mean_size": 0.4, "mean_absolute_difference_in_changes_between_members_as_percent_of_their_mean_size": 2.5}, "B2GP-PLYP-D3(BJ) against ωB97M-V": {"on_each_member's_sign": {"agree": 3, "disagree": 0}, "on_each_pair's_order": {"agree": 3, "disagree": 0}, "mean_difference": -0.0467, "mean_absolute_difference_as_percent_of_the_mean_size": 0.4, "mean_absolute_difference_in_changes_between_members_as_percent_of_their_mean_size": 8.8}, "CCSD(T) against ωB97M-V": {"on_each_member's_sign": {"agree": 3, "disagree": 0}, "on_each_pair's_order": {"agree": 3, "disagree": 0}, "mean_difference": 0.0733, "mean_absolute_difference_as_percent_of_the_mean_size": 0.6, "mean_absolute_difference_in_changes_between_members_as_percent_of_their_mean_size": 6.3}}}, {"quantity": "the threshold at 0 K of dissociative attachment, with the electron on what remains, in eV", "methods_and_checks": ["A threshold is the least energy that an electron has to bring for the parts at rest, with no barrier or resonance calculated, and a negative one means that the step gives out energy. Single points in PySCF, in a triple-zeta basis with diffuse functions (quadruple zeta for CCSD(T)), on ωB97X-D3(BJ) structures, with a shared spin–orbit shift and, unless the value is vertical, zero-point energy. A member may never have been made. Each ion has the lowest form that any start reached. Other isomers weren't searched for, and may lie lower. Thresholds of attachment aren't checked against measurements."], "members": [{"member": "e⁻ + SnF3 → SnF2⁻ + F", "ωB97M-V": 1.5, "PBE0-D3(BJ)": 1.44, "r²SCAN-D4": 1.63, "B2GP-PLYP-D3(BJ)": 1.43, "CCSD(T)": 1.51}, {"member": "e⁻ + SnF2Cl → SnFCl⁻ + F", "ωB97M-V": 1.4, "PBE0-D3(BJ)": 1.34, "r²SCAN-D4": 1.52, "B2GP-PLYP-D3(BJ)": 1.33, "CCSD(T)": 1.4}, {"member": "e⁻ + SnFCl2 → SnCl2⁻ + F", "ωB97M-V": 1.28, "PBE0-D3(BJ)": 1.22, "r²SCAN-D4": 1.4, "B2GP-PLYP-D3(BJ)": 1.21, "CCSD(T)": 1.28}], "agreement": {"margin": 0.05, "all methods": {"on_each_member's_sign": {"agree": 3, "disagree": 0}, "on_each_pair's_order": {"agree": 3, "disagree": 0}}, "PBE0-D3(BJ) against ωB97M-V": {"on_each_member's_sign": {"agree": 3, "disagree": 0}, "on_each_pair's_order": {"agree": 3, "disagree": 0}, "mean_difference": -0.06, "mean_absolute_difference_as_percent_of_the_mean_size": 4.3, "mean_absolute_difference_in_changes_between_members_as_percent_of_their_mean_size": 0.0}, "r²SCAN-D4 against ωB97M-V": {"on_each_member's_sign": {"agree": 3, "disagree": 0}, "on_each_pair's_order": {"agree": 3, "disagree": 0}, "mean_difference": 0.123, "mean_absolute_difference_as_percent_of_the_mean_size": 8.9, "mean_absolute_difference_in_changes_between_members_as_percent_of_their_mean_size": 4.5}, "B2GP-PLYP-D3(BJ) against ωB97M-V": {"on_each_member's_sign": {"agree": 3, "disagree": 0}, "on_each_pair's_order": {"agree": 3, "disagree": 0}, "mean_difference": -0.07, "mean_absolute_difference_as_percent_of_the_mean_size": 5.0, "mean_absolute_difference_in_changes_between_members_as_percent_of_their_mean_size": 0.0}, "CCSD(T) against ωB97M-V": {"on_each_member's_sign": {"agree": 3, "disagree": 0}, "on_each_pair's_order": {"agree": 3, "disagree": 0}, "mean_difference": 0.00333, "mean_absolute_difference_as_percent_of_the_mean_size": 0.2, "mean_absolute_difference_in_changes_between_members_as_percent_of_their_mean_size": 4.5}}}]}